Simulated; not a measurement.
{"formula": "Y3SbS2", "space_group": "P-3m1", "property": "plasma frequency and Fermi velocity", "method": {"name": "r²SCAN", "program": "The DFT code and BoltzTraP2 26.3.1", "known_error": "In our tests on 28 metals, its plasma frequencies missed the measured ones by 13% in the median and were mostly too high, most of all in the magnets Fe and FeSn, at 1.7 and 2.6 times the measured."}, "notes": ["BoltzTraP2 interpolated the bands from 1103 irreducible k-points. The sums over the Fermi surface are at 300 K, without spin–orbit coupling. The plasma frequency is Drude's, unscreened. All electrons are taken to have one mean free path λ, which isn't calculated. Correlations that make electrons heavier are left out."], "structure": {"cell": {"a": 4.078, "c": 9.925}, "sites": [["Y", "1a", 0, 0, 0], ["Y", "2d", "1/3", "2/3", 0.3093], ["Sb", "1b", 0, 0, 0.5], ["S", "2d", "1/3", "2/3", 0.8455]], "relaxed_in": "r²SCAN", "starting_structure": "a calculated one from the Open Quantum Materials Database"}, "values": {"plasma_frequency_eV": 3.41, "rms_fermi_velocity_1e5_m_per_s": 5.33, "resistivity_times_mean_free_path_1e-16_ohm_m2": 24.8, "lowest_plasma_frequency_eV": 2.93, "highest_plasma_frequency_eV": 3.63, "resistivity_times_mean_free_path_along_best_axis_1e-16_ohm_m2": 21.6, "resistivity_times_mean_free_path_along_worst_axis_1e-16_ohm_m2": 34.8}, "ground_state": {"method": "r²SCAN", "program": "dft", "energy_above_hull_meV_per_atom": 46, "magnetic_order": "none"}, "notes_on_the_results": {"notes": ["The plasma frequency is 3.63 eV in the ab plane and 2.93 along c, with a root mean square of 3.41. On their own k-mesh, these sums have 0.37 states per eV and atom at the Fermi level.", "The resistivity times λ is 21.6 × 10⁻¹⁶ Ω m² in the ab plane and 34.8 along c, with a harmonic mean of 24.8."]}, "run_times": {"this_property": ["r²SCAN single point with band energies, 2 runs (6 atoms, 400 k-points): 10 s (bands at 69 k-points) and 15 s (bands at 183 k-points) on 4 vCPUs (AMD EPYC).", "r²SCAN single point with band energies, 5 runs (6 atoms, 400 k-points): from 7 s (bands at 320 k-points) to 14 s (bands at 1,103 k-points) on 16 vCPUs (AMD EPYC), summing to 52 s.", "BoltzTraP2, band interpolation and Boltzmann transport, 4 runs (6 atoms, 4 bands): from 6 s (69 irreducible k-points) to 12 s (1,103 irreducible k-points) on 4 vCPUs (AMD EPYC), summing to 32 s.", "Together these used 18 vCPU-minutes."]}}